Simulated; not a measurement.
{"subject": "A step of wet etching: the Si–H bond of SiH₃–H, attacked in water by peracetic acid with HF, as an oxidant, with 3 further water molecules", "context": "The molecule can be a dissolved product of etching. The etchant is met in mixtures of HF, H₂O₂ and acetic acid. Clusters and etchants are crossed systematically, so this needn't be a workable etch, and one step's rate isn't a film's etch rate.", "cluster_smiles": "[SiH3:1][H:2]", "etchant_smiles": "[OH:3][O:4]C(C)=O.F", "numbered_atoms": "1 is the centre, 2 leaves it, and 3 or an atom like it attacks, and parts from 4. Protons on N, O, S and halogens are free to move, so the names are of the starting forms.", "total_charge": 0, "method": {"search": "A learned potential (OrbMol-v2), with a correction for the solvent that we fitted to DFT, searched at random for the complexes, intermediates and saddles, with protons passing directly or by way of the other molecules. It kept only paths on which the named etchant breaks the named bond, though a water may bind the centre too, and which leave the cluster's other bonds whole. So an attack by another of the molecules, on another bond or on a capping group may be faster. Most of that search ran on a quicker network that we taught to copy the potential, which then refined the lowest. All structures are closed shells, so no path by way of radicals, or of the solid's own electrons and holes, was searched.", "structures_and_vibrations": "B3LYP-D4 in PySCF, in a C-PCM continuum of water with SMD's radii (but at least 2 Å for metals), then converged the lowest candidates, followed each saddle downhill to both its ends by relaxations in short steps, and gave the vibrations, by differences of its forces. Its basis is def2-SVP on H to F, and def2-TZVP on heavier atoms without the main groups' f functions, with diffuse functions on N, chalcogens and halogens. Every structure, vibration and energy here is from DFT or beyond. ", "energies": "Final energies are single points by PySCF, in the def2-TZVPD basis with density fitting, in SMD's continuum of water at 25 °C, with SMD18's radii for Br and I and at least 2 Å for each metal. Elements past Kr have def2's scalar-relativistic core potentials, and there is no other relativity, no spin–orbit coupling and no counterpoise correction. The second continuum is C-PCM, with 1.2 times the van der Waals radii (1.32 Å for H, and at least 2.4 Å for metals) and no surface tensions. The values in a vacuum are on the same structures. There most ions with two or more negative charges don't bind their last electrons, which only the basis holds in. CCSD(T) is a composite estimate of its basis limit in a vacuum, with ωB97M-V's solvation energy added: Hartree–Fock in quadruple zeta, MP2's correlation extrapolated from triple and quadruple zeta (both by PySCF), and Psi4's DLPNO-CCSD(T) less its local MP2 in triple zeta, with its normal cut-offs, but for a tight one on pairs and looser ones on triples. The bases are jun-cc-pV(n+d)Z for H, B to F and Al to Cl, cc-pwCVnZ for the d block, and aug-cc-pwCVnZ less its highest diffuse shell for the heavier p block, with core potentials from Cu on. The d block's outer cores and the heavier p block's d shells are correlated, and other cores are frozen. On 14 small reactions of ours, the local approximation was 0.014 eV (0.6% of their mean size) from canonical CCSD(T) on average, and at most 0.04 eV (3%), and bound every complex a little too weakly.", "charges_and_bond_orders": "Charges, Wiberg's bond orders (both in intrinsic atomic orbitals) and frontier levels are ωB97M-V's in SMD. Atoms are numbered by their lines in that point's own structure, and angles are in degrees.", "free_energies": "A free energy adds to each method's energy the zero-point and thermal terms of a rigid rotor and harmonic oscillator, with Grimme's free-rotor entropy for soft modes, at 1 mol/L. Each state is the lowest arrangement that was found for it, with no symmetry number or entropy of conformers, so values are for one bond. Changes of conformer and of hydrogen bonds, the moves of protons away from an intermediate's centre or within the reactants' and products' complexes, and a metal's uptake of water are all taken to be fast.", "barriers_and_rates": "The barrier is the largest rise in free energy along the path, from the separate reactants, their complex, or any intermediate that is reached before that rise's top. B3LYP-D4, with estimated thermal terms, judges which minima off the path are so reached. But where such a minimum seemed deep enough to raise the barrier, and its way in lay within about 30 kJ/mol of that top, ωB97M-V at 25 °C settles it for all methods. Every method's barrier is along the path that is lowest by ωB97M-V, which needn't be its own lowest. Rates are Eyring's, with no tunnelling or recrossing. The continuum is that of pure water at 25 °C at every temperature, which is a rough stand-in for a hot or concentrated bath, and its own entropy is counted in the energy. Bringing molecules together costs a gas's entropy here, so a barrier from the separate reactants probably grows too fast with temperature, by roughly 15 kJ/mol in 100 K, and these rates give no reliable activation energy."}, "known_errors": "These calculations missed their check against measurements, in every method. On 31 measured rates of molecules in water, ωB97M-V's barriers are 13 kJ/mol (17%) off on average, which is over a hundredfold in rate. It orders 49 of 53 clearly different pairs of molecules' rates rightly, but its differences are about as far off as the measured ones are large. Against 19 etch rates of Si, Ge and their compounds, each taken as one site's barrier, it's 27 kJ/mol (30%) off, and orders only 16 of 21 clear pairs rightly, so it doesn't predict selectivities. Its 22 activation energies are 30 kJ/mol (51%) too low on average. No molecule tested an oxidation, fluoride's attack on Si, or any bond of Si or Ge but Si–O, and nothing tested HfO₂, ZrO₂, a low-k film or any III–V compound but AlN. For Si–Si and Si–H bonds, ωB97M-V's barriers are 4 kJ/mol (5%) off on average against five etch rates of silicon, in baths with no oxidant. In our oxidations by peroxides, ωB97M-V is on average 14 kJ/mol (about 12% of the barrier) above CCSD(T) at 100 highest saddles whose O–O is over 1.7 Å, by up to 49, but on average level with it at 292 shorter ones. So a barrier with a long O–O is probably too high, and its choice between two mechanisms with unlike O–O lengths is unreliable. The products' complex is the lowest oxidised form that was found, which may lie further steps beyond the last saddle. In our own tests, three new searches in place of the one, with an earlier and less thorough way of following them up, moved 102 barriers by 4 kJ/mol (6%) on average, 13 of them by over 10, and by at most 26. Converging and vibrating the structures again in a triple-zeta basis on every atom moved 21 smaller cases' barriers by 1.2 kJ/mol (1.4%) on average, and by at most 4. The forces leave out the grid's response. Adding it, on a finer grid, moved 34 structures' free energies by 0.3 kJ/mol on average (0.4% of a typical barrier), and by at most 3.", "separate_reactants": {"about": "The zero of every level is the cluster alone at 1 mol/L, and the etchant together with its waters at 1 mol/L, each in the continuum. That leaves out the coming together of C₂H₄O₃ and HF from a dilute bath, whose free energy is +7 kJ/mol by ωB97M-V at 1 mol/L, from three waters round each.", "cluster": {"centre": "Si1", "centre's_charge": 0.59, "centre's_neighbours": [{"atoms": "Si1–H2", "group": "H, which leaves", "length_ang": 1.484, "bond_order": 0.97, "charge": -0.15}, {"atoms": "Si1–H3", "group": "H", "length_ang": 1.484, "bond_order": 0.97, "charge": -0.15, "angle_from_the_leaving_atom": 109}, {"atoms": "Si1–H4", "group": "H", "length_ang": 1.484, "bond_order": 0.97, "charge": -0.15, "angle_from_the_leaving_atom": 109}, {"atoms": "Si1–H5", "group": "H", "length_ang": 1.484, "bond_order": 0.97, "charge": -0.15, "angle_from_the_leaving_atom": 109}], "highest_filled_eV": -12.002, "lowest_empty_eV": 1.336}, "etchant_with_its_waters": {"molecules": "C₂H₄O₃ + HF + 3 H₂O", "highest_filled_eV": -11.069}}, "mechanism": "oxidation in one step", "lowest_path_found": [{"point": "the reactants' complex", "molecules": "C₂H₄O₃ + SiH₄ + HF + 3 H₂O", "free_energy_at_25_C_kJ_per_mol": {"ωB97M-V": 22.7, "PBE0-D3(BJ)": 20.9, "r²SCAN-D4": 22.3, "LC-ωPBE-D3(BJ)": 20.8, "CCSD(T)": 24.9, "ωB97M-V in C-PCM": 25.3}, "energy_without_thermal_terms_by_ωB97M-V_kJ_per_mol": -12.6, "centre": "Si1", "centre's_charge": 0.57, "centre's_neighbours": [{"atoms": "Si1–H2", "group": "H, which leaves", "length_ang": 1.482, "bond_order": 0.97, "charge": -0.14}, {"atoms": "Si1–H12", "group": "H", "length_ang": 1.483, "bond_order": 0.97, "charge": -0.14, "angle_from_the_leaving_atom": 110}, {"atoms": "Si1–H13", "group": "H", "length_ang": 1.482, "bond_order": 0.96, "charge": -0.15, "angle_from_the_leaving_atom": 110}, {"atoms": "Si1–H14", "group": "H", "length_ang": 1.485, "bond_order": 0.96, "charge": -0.14, "angle_from_the_leaving_atom": 109}]}, {"point": "saddle 1", "what": "Between the two ends of its descents, Si1–O3 forms, H2–O3 forms, Si1–H2 breaks, O3–O4 breaks, H19 moves from F8 to O11, H20 moves from O3 to O9, H21 moves from O9 to F8 and H25 moves from O11 to O7.", "unstable_mode_per_cm": "721i", "that_mode_mostly_changes": ["H2–O3"], "free_energy_at_25_C_kJ_per_mol": {"ωB97M-V": 139.7, "PBE0-D3(BJ)": 116.0, "r²SCAN-D4": 84.9, "LC-ωPBE-D3(BJ)": 154.0, "CCSD(T)": 136.4, "ωB97M-V in C-PCM": 151.1}, "energy_without_thermal_terms_by_ωB97M-V_kJ_per_mol": 100.0, "centre": "Si1", "centre's_charge": 0.76, "centre's_neighbours": [{"atoms": "Si1–H2", "group": "H, which leaves", "length_ang": 1.578, "bond_order": 0.63, "charge": -0.12}, {"atoms": "Si1–O3", "group": "O(O)", "length_ang": 1.841, "bond_order": 0.42, "charge": -0.53, "hydrogen_bonds_accepted": 1, "angle_from_the_leaving_atom": 59}, {"atoms": "Si1–H12", "group": "H", "length_ang": 1.49, "bond_order": 0.91, "charge": -0.19, "angle_from_the_leaving_atom": 123}, {"atoms": "Si1–H13", "group": "H", "length_ang": 1.49, "bond_order": 0.92, "charge": -0.19, "angle_from_the_leaving_atom": 120}, {"atoms": "Si1–H14", "group": "H", "length_ang": 1.526, "bond_order": 0.83, "charge": -0.23, "angle_from_the_leaving_atom": 92}], "other_changing_bonds": [{"atoms": "H2–O3", "length_ang": 1.706, "bond_order": 0.22}, {"atoms": "O3–O4", "length_ang": 1.695, "bond_order": 0.65}, {"atoms": "O3–H20", "length_ang": 1.518, "bond_order": 0.19}, {"atoms": "F8–H19", "length_ang": 1.095, "bond_order": 0.46}, {"atoms": "O9–H20", "length_ang": 1.036, "bond_order": 0.64}, {"atoms": "O11–H19", "length_ang": 1.266, "bond_order": 0.37}]}, {"point": "the products' complex", "molecules": "C₂H₄O₂ + SiH₄O + HF + 3 H₂O", "free_energy_at_25_C_kJ_per_mol": {"ωB97M-V": -401.7, "PBE0-D3(BJ)": -402.2, "r²SCAN-D4": -395.3, "LC-ωPBE-D3(BJ)": -406.1, "CCSD(T)": -409.8, "ωB97M-V in C-PCM": -401.5}, "energy_without_thermal_terms_by_ωB97M-V_kJ_per_mol": -453.0, "centre": "Si1", "centre's_charge": 1.03, "centre's_neighbours": [{"atoms": "Si1–H2", "group": "H(O), which leaves", "length_ang": 3.614, "bond_order": 0, "charge": 0.39}, {"atoms": "Si1–O3", "group": "OH", "length_ang": 1.659, "bond_order": 0.75, "charge": -0.91, "hydrogen_bonds_accepted": 1}, {"atoms": "Si1–H12", "group": "H", "length_ang": 1.485, "bond_order": 0.91, "charge": -0.18}, {"atoms": "Si1–H13", "group": "H", "length_ang": 1.485, "bond_order": 0.9, "charge": -0.19}, {"atoms": "Si1–H14", "group": "H", "length_ang": 1.48, "bond_order": 0.93, "charge": -0.17}], "imaginary_modes_counted_as_real_per_cm": ["10i"]}], "barrier": {"at_25_C_kJ_per_mol": {"ωB97M-V": 139.7, "PBE0-D3(BJ)": 116.0, "r²SCAN-D4": 84.9, "LC-ωPBE-D3(BJ)": 154.0, "CCSD(T)": 136.4, "ωB97M-V in C-PCM": 151.1}, "range_over_the_methods_kJ_per_mol": 69.1, "that_range_as_percent_of_ωB97M-V's_barrier": 49, "by_ωB97M-V_it_runs": "from the separate reactants to saddle 1", "its_parts_by_ωB97M-V_kJ_per_mol": {"energy_in_a_vacuum": 131.3, "the_continuum": -31.3, "zero_point_energy": -1.8, "thermal_enthalpy": -2.0, "minus_T_times_entropy": 43.5}, "the_same_rise_by_the_structures'_B3LYP-D4_kJ_per_mol": 120.5}, "rates": [{"celsius": 25, "barrier_by_ωB97M-V_kJ_per_mol": 139.7, "log10_of_the_rate_per_second_with_1_mol_per_L_of_etchant_with_its_parts_together": {"ωB97M-V": -11.7, "PBE0-D3(BJ)": -7.5, "r²SCAN-D4": -2.1, "LC-ωPBE-D3(BJ)": -14.2, "CCSD(T)": -11.1, "ωB97M-V in C-PCM": -13.7}}, {"celsius": 80, "barrier_by_ωB97M-V_kJ_per_mol": 148.0, "log10_of_the_rate_per_second_with_1_mol_per_L_of_etchant_with_its_parts_together": {"ωB97M-V": -9.0, "PBE0-D3(BJ)": -5.5, "r²SCAN-D4": -0.9, "LC-ωPBE-D3(BJ)": -11.2, "CCSD(T)": -8.5, "ωB97M-V in C-PCM": -10.7}}], "net_reaction": {"about": "That bond's reaction with the neutral reagent, between separate molecules in the continuum with no explicit water, each at 1 mol/L but for water, which is pure. The path's own products may differ from these, as by taking up water. Against eight measured equilibria, ωB97M-V's net reactions are 28 kJ/mol (109%) too favourable for the four in which HF replaces a borate's OH, and 6 (47%) off on average for the rest.", "smiles": "CC(=O)OO + [SiH4] >> CC(=O)O + O[SiH3]", "free_energy_at_25_C_kJ_per_mol": {"ωB97M-V": -416.0, "PBE0-D3(BJ)": -407.2, "r²SCAN-D4": -402.0, "LC-ωPBE-D3(BJ)": -417.4, "CCSD(T)": -425.6, "ωB97M-V in C-PCM": -411.5}, "energy_without_thermal_terms_by_ωB97M-V_kJ_per_mol": -425.0}, "other_saddles_or_held_points": {"about": "These are the structures' own B3LYP-D4 energies, with no thermal terms, above the reactants' complex. None is on the paths above.", "list": [{"between": ["the reactants' complex", "an adduct"], "is_a_saddle": true, "energy_kJ_per_mol": 76.4, "changing_bonds_ang": ["Si–O 2.12", "O–H 2.04"]}, {"between": ["the products' complex", "an adduct"], "is_a_saddle": true, "energy_kJ_per_mol": 99.6, "changing_bonds_ang": ["Si–H 1.58", "H–O 1.75", "O–O 1.67", "O–H 1.50", "O–H 1.03"]}, {"between": ["an adduct", "a side reaction's product"], "is_a_saddle": true, "energy_kJ_per_mol": 114.4, "changing_bonds_ang": ["Si–H 1.81", "H–H 1.05", "O–H 1.19"]}]}, "starts_in_the_search": 7673, "series": ["Si–H, with H or SiH₃ on the centre, in which what changes is the number of SiH₃ groups on the centre", "Si–H, with H or GeH₃ on the centre, in which what changes is the number of GeH₃ groups on the centre", "Si–H, with H or OH on the centre, in which what changes is the number of OH groups on the centre", "Si–H, with H or F on the centre, in which what changes is the number of F groups on the centre", "Si–H, with H or NH₂ on the centre, in which what changes is the number of NH₂ groups on the centre", "Si–H, with H or CH₃ on the centre, in which what changes is the number of CH₃ groups on the centre", "SiH₃–H with each etchant"], "structures_ang": {"the separate cluster": ["Si 0.000 0.000 0.000", "H 0.096 1.354 0.601", "H 1.251 -0.303 -0.740", "H -0.196 -1.005 1.074", "H -1.151 -0.045 -0.936"], "the reactants' complex": ["Si -1.831 -2.652 0.249", "H -2.207 -1.670 1.293", "O 0.218 0.938 -1.327", "O 1.147 -0.125 -1.534", "C 1.394 -0.861 -0.427", "C 2.297 -2.010 -0.752", "O 0.927 -0.617 0.667", "F 0.322 3.264 1.934", "O 1.682 2.868 -0.381", "O -2.453 1.303 -0.367", "O -0.831 1.182 1.801", "H -0.706 -3.490 0.729", "H -1.428 -1.940 -0.987", "H -2.997 -3.523 -0.047", "H 1.674 3.665 -0.933", "H 2.746 -1.913 -1.748", "H 3.076 -2.075 0.020", "H 1.693 -2.930 -0.711", "H -1.541 1.259 1.111", "H 0.801 1.702 -0.989", "H 1.245 3.126 0.462", "H -3.132 0.614 -0.444", "H -1.704 0.984 -0.907", "H -0.190 0.548 1.400", "H -0.203 2.351 1.889"], "saddle 1": ["Si -2.902 -1.028 -0.421", "H -2.696 0.495 -0.063", "O -1.226 -0.371 -0.035", "O 0.119 -1.400 -0.106", "C 1.009 -1.125 0.801", "C 2.226 -2.018 0.735", "O 0.922 -0.221 1.641", "F -0.069 3.329 0.259", "O -0.099 1.422 -1.457", "O 2.307 0.623 -1.889", "O -0.626 1.863 2.023", "H -2.855 -2.111 0.602", "H -2.589 -1.522 -1.791", "H -4.413 -0.855 -0.542", "H 0.859 1.093 -1.620", "H 3.079 -1.401 0.411", "H 2.444 -2.398 1.744", "H 2.092 -2.851 0.034", "H -0.336 2.675 1.096", "H -0.597 0.695 -0.914", "H -0.051 2.231 -0.861", "H 2.316 -0.227 -2.358", "H 2.779 0.451 -1.057", "H -1.568 1.639 1.938", "H -0.126 1.011 1.832"], "the products' complex": ["Si 0.539 -0.208 -2.508", "H 1.466 -0.199 0.985", "O 0.355 1.248 -1.735", "O 1.650 -1.188 0.940", "C 0.603 -1.946 1.211", "C 0.864 -3.411 1.027", "O -0.485 -1.494 1.562", "F -2.869 1.907 0.926", "O -2.085 2.276 -1.637", "O 1.309 1.447 0.780", "O -0.990 1.095 2.142", "H 0.096 -0.111 -3.922", "H -0.241 -1.277 -1.836", "H 1.982 -0.532 -2.451", "H -0.560 1.659 -1.710", "H 0.030 -4.004 1.420", "H 0.983 -3.611 -0.051", "H 1.806 -3.694 1.520", "H -0.168 1.475 1.747", "H -2.110 3.226 -1.828", "H -2.408 2.189 -0.711", "H 2.105 1.993 0.872", "H 1.033 1.495 -0.172", "H -0.870 0.125 1.966", "H -2.036 1.541 1.464"]}, "run_times": ["search by a learned potential (OrbMol-v2) plus a model of solvation (25 atoms): 474 s on 32 vCPUs (Intel Xeon).", "convergence of saddles, with the descents to their ends, by B3LYP-D4 in C-PCM water, in PySCF, 10 runs (25 atoms): 376 to 1,097 s each on 8 vCPUs (AMD EPYC, Intel Xeon).", "relaxation of the lowest candidates by B3LYP-D4 in C-PCM water, in PySCF, 2 runs (25 atoms): 366 to 430 s each on 8 vCPUs (AMD EPYC).", "vibrations by B3LYP-D4 in C-PCM water, in PySCF, 4 runs (20 to 25 atoms): 291 to 752 s each on 16 vCPUs (AMD EPYC, Intel Xeon).", "def2-TZVPD single points in PySCF, in four functionals in SMD water, and in ωB97M-V also in C-PCM and a vacuum, 12 runs (5 to 25 atoms): 30 to 923 s each on 4 vCPUs (AMD EPYC, Intel Xeon).", "search by a learned potential (OrbMol-v2) plus a model of solvation, 4 runs (5 to 9 atoms): 16 to 279 s each on 4 vCPUs (AMD EPYC).", "relaxation of the lowest candidates by B3LYP-D4 in C-PCM water, in PySCF, 5 runs (5 to 20 atoms): 15 to 468 s each on 4 vCPUs (AMD EPYC).", "vibrations by B3LYP-D4 in C-PCM water, in PySCF, 4 runs (5 to 9 atoms): 13 to 58 s each on 4 vCPUs (AMD EPYC).", "search by a learned potential (OrbMol-v2) plus a model of solvation (20 atoms): 1,059 s on 16 vCPUs (AMD EPYC)."]}